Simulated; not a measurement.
{"formula": "SrLaMgNbO6", "space_group": "I-4", "property": "Bader charges", "method": {"name": "r²SCAN, with Bader's analysis of the density", "program": "our DFT code", "known_error": "In our tests on over 100 crystals, our DFT code's and VASP's mean charges of an element differed by 0.01 e in the median, and by about 0.3 e at most, in perchlorates, where our DFT code's match a calculation with all the electrons."}, "notes": ["A Bader charge is not an oxidation state: in a salt it's usually smaller, and in an alloy it also counts how the atoms share the space.", "Our own script averages the atoms' charges, and gives any maximum of the density on a bond between two like atoms of a non-metal or metalloid to those atoms.", "The remaining notes are on the crystal's structure and ground state.", "In a wide-gap oxide of Ti, V, Nb, Ta, Mo or W, the gap in r²SCAN is typically 0 to 15% below the measured edge of absorption, by our tests."], "values": {"mean_charges_e": {"Sr": 1.62, "La": 2.16, "Mg": 1.76, "Nb": 2.83, "O": -1.4}, "mean_basin_volumes_Å3": {"Sr": 15.8, "La": 18.1, "Mg": 4.4, "Nb": 8.6, "O": 13.2}}, "structure": {"cell": {"a": 5.595, "c": 8.054}, "sites": [["Sr", "2a", 0, 0, 0], ["La", "2b", 0, 0, 0.5], ["Mg", "2c", 0, 0.5, 0.25], ["Nb", "2d", 0, 0.5, 0.75], ["O", "4f", 0, 0.5, 0.5041], ["O", "8g", 0.1883, 0.1996, 0.7405]], "relaxed_in": "r²SCAN", "starting_structure": "a calculated one from the Alexandria database"}, "ground_state": {"method": "r²SCAN", "program": "our DFT code", "energy_above_hull_meV_per_atom": 1, "magnetic_order": "none"}, "run_times": {"this_property": ["Our DFT code, r²SCAN single point with Bader charges (10 atoms, 300 k-points): 14 s on 4 vCPUs (AMD EPYC)."]}}